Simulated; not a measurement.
{"formula": "ZnZr6N4", "space_group": "Cmcm", "property": "optical response and colour of a metal", "method": {"name": "r²SCAN", "program": "dft", "known_error": "In our tests on 21 metals, its reflectance near 633 nm missed the measured one by 4 percentage points in the median, but by 19 to 28 in copper, TiN and AuAl₂, and in an earlier test by 38 in VN."}, "notes": ["The spectrum is that of independent particles, without local fields or spin–orbit coupling. The free electrons' damping isn't calculated, but taken as 0.1 eV. The transitions between bands are smeared by 0.1 eV, and their lifetimes, which would smooth peaks and dips, are left out.", "A reflectance is a flat surface's at normal incidence, and the colour is that of its mirror reflection in daylight. They and ε are means over polarisations. The film is free-standing and has that mean ε, and the sunlight is AM1.5G. The sphere is far smaller than the wavelength, and a value for a range is a mean over photon energy.", "The lowest plasmon is taken as the first energy at which ε₁ rises through zero with an ε₂ under 2, or under 5 if that zero is sharp. The strongest peak of energy loss can lie far higher. Over 8 eV ε₁ often grazes zero, so the plasmon can be many eV wide, and another zero could have counted. Its energy hasn't been tested against measurement."], "structure": {"cell": {"a": 3.319, "b": 11.044, "c": 17.141}, "sites": [["Zn", "4c", 0, 0.1588, 0.25], ["Zr", "4a", 0, 0, 0], ["Zr", "4c", 0, 0.8509, 0.25], ["Zr", "8f", 0, 0.2774, 0.0799], ["Zr", "8f", 0, 0.4631, 0.6497], ["N", "8f", 0, 0.0937, 0.6206], ["N", "8f", 0, 0.3617, 0.539]], "relaxed_in": "r²SCAN", "starting_structure": "a calculated one from the Alexandria database"}, "values": {"unscreened_plasma_energy_of_free_electrons_eV": 3.2, "least_unscreened_plasma_energy_over_polarisations_eV": 2.16, "polarisation_of_plasmon_and_onset": "along a", "lowest_plasmon_eV": 15.73, "interband_onset_eV": null, "reflectance_percent": {"450 nm": 51, "550 nm": 54, "633 nm": 57, "650 nm": 58}, "permittivity_at_633_nm": {"ε1": -3.8, "ε2": 18}, "interband_ε2": {"0.5 eV": 59, "0.75 eV": 39, "1 eV": 34, "1.25 eV": 32, "1.5 eV": 28, "2 eV": 17, "3 eV": 10, "5 eV": 6.8}, "plasmonic_quality_−ε1/ε2_at_633_nm": 0.21, "colour_CIELAB": {"L*": 78, "a*": 1, "b*": 3, "C*": 3}, "sunlight_absorbed_by_an_opaque_piece_percent": 42, "daylight_through_a_10_nm_film_percent": 27, "width_of_hyperbolic_range_eV": 0.0, "absorption_of_a_small_sphere_in_water_um2_per_um3": {"400 to 700 nm": 19, "700 to 1350 nm": 4.8}, "mean_interband_ε2_from_800_to_2500_nm": 37}, "ground_state": {"method": "r²SCAN", "program": "dft", "energy_above_hull_meV_per_atom": 18, "magnetic_order": "none"}, "notes_on_the_results": {"notes": ["The free electrons' plasma energy is 3.20 eV (3.7 along a, 2.2 along b and 3.5 along c). The plasmon is given for light polarised along a, where the crystal conducts best. That polarisation's ε₁ first rises through zero at 3.68 eV, but with an ε₂ of 5.2 that is too damped to count as a plasmon. The lowest zero that is sharp, or has little loss, is the plasmon at 15.73 eV.", "For light polarised along a, the ε₂ of the transitions between bands is already over 1 at 0.3 eV, the lowest energy that is looked at, so no onset is given. A clear window, in which it stays under 1 just above the plasmon, is looked for only where the plasmon lies under 5 eV.", "At 633 nm, depending on the polarisation, it reflects 58% along a, 58% along b and 54% along c, a contrast of 4 points.", "The absorption of a small sphere of it in water has no strong, clear peak between 0.5 and 5 eV, but rises to 46 μm² per μm³ by 5 eV. The sphere's plasmon needs ε₁ near −3.5 and a small ε₂.", "From 0.77 eV to 1.56 eV, ε₁ is negative for one polarisation and positive for another, and that is the widest of several such stretches. But to count as hyperbolic it has to be larger in size than ε₂ in both, and no such range is 0.05 eV wide. Within that stretch it comes nearest at 1.21 eV, where ε is −6.5 + 32i along a, 5.8 + 36i along b and 6.3 + 31i along c."]}, "run_times": {"this_property": ["r²SCAN single point with independent-particle optics (22 atoms, 216 k-points, 157 empty bands): 93 min on 16 vCPUs (AMD EPYC)."]}}